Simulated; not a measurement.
{"defect": "interstitial H", "place": "0.0 Å into the amorphous Al₂O₃ from interface 2, the lower (001) face of Si under Al₂O₃", "stack": "Al₂O₃ on Si(001)", "series": ["interstitial H in a stack of Al₂O₃ on Si(001), by its depth at interface 2, the lower (001) face of Si under Al₂O₃"], "model": "The clean cell has 255 atoms and is 10.9 × 10.9 Å in the plane. It repeats 17 Å of Si and 15 Å of amorphous Al₂O₃, with no vacuum. The cell is a periodic stack of 17 Å of Si(001), at its own r²SCAN lattice in the plane, and 15 Å of amorphous Al₂O₃, of about 3.2 g/cm³. The channel's two faces have 24 Si–O and 4 Si–H bonds, and 2 Si–Si between their own atoms. The film has just enough oxygen to close every shell. The learned potentials NEP89 and PET-MAD melted the film and cooled it over about 110 ps, with restraints that kept the faces' chosen bonds, the layers and a small dipole, and kept it from crystallising. It was chosen from several such quenches for a clean gap and a weak field in the channel, in r²SCAN. r²SCAN made and undid 12 defects in it, to let it settle, and relaxed its atoms and its period. A real interface has many local structures, and this is only one model. The disorder of so small a cell leaves a built-in field of about 0.7 V/nm in the film, in HSE06, which shifts its levels with depth.", "method": "Plane-wave PAW DFT in our DFT code, with waves that fade out about a cutoff of 510 eV and end at 561, the one k-point (¼, ¼, ¼) and 0.01 eV of Gaussian smearing. The meta-GGA r²SCAN and the screened hybrid HSE06 each relaxed all the atoms, at a fixed lattice. The learned potential PET-MAD, which knows no charge, relaxed 64 starts near this site and proposed 20 forms. Rough neutral single points, and then the relaxed states' orbitals, suggested which charges could be stable with the Fermi level between about -0.3 and 1.4 eV on HSE06's scale below. No charge past ±4 was tried, nor past ±2 in a cell that differs from the clean one only by an O atom or an added H. r²SCAN relaxed the likeliest forms, and some that were built by rule, with the charge +1, 0 or −1. In each charge that it held, it also relaxed any new form among the lowest two that another learned potential found from those forms and 32 or more distortions. That search had two rounds, whose starts and forms are counted together, repeats included. The second had more and other distortions, and handed up to twice as many forms to r²SCAN. In the end each charge's Gaussian was moved across the layers from the defect's centre, by its fitted dipole over that charge and by 4 Å at most. The dipole was fitted again there, and that correction is the one used unless it gave a lower energy. The forms were then ranked again. HSE06 relaxed the lowest of them and further starts, with the charge +1, 0 or −1. Each charge's lowest state was then solved again, in every functional, with a free spin and a search for lower electronic states. A charge counts only if it stays at the defect. Its periodic images are removed by this study's own solution of Komsa and Pasquarello's model, with a Gaussian charge and a fitted dipole between layers of calculated permittivity, lined up at the far atoms. As a check, HSE06 relaxed each state again in a cell of twice the area, without that search. A layer's band edges are calculated apart, in the same functional on a k-mesh, and lined up by the potential at its inner atoms. They are the bulk material's, and lack a thin layer's confinement, though a monolayer's are those of the lone sheet. A crystal's have r²SCAN's shift from spin–orbit coupling, which nothing else has, and a glass's lie in the tails of its bands. No energy has vibrations or temperature.", "known_errors": "Against 10 measured levels of dangling bonds at Si and SiC under SiO₂, HSE06 was 0.58 eV off on average (28% of the gap). That failed our check, as it did no better between like cases than predicting no change. On Si its +1/0 levels were on average 0.31 eV too low (28%), and its 0/−1 levels 0.13 eV too high (12%). On SiC those of a C adatom over a second-layer C, which may not be the measured centre, were 2.01 eV too high (62%). Against 46 measured levels of main-group defects in bulk crystals, placed in the middle of such stacks' channels, HSE06 gave a value for 43, and was 0.13 eV off on average (7% of the gap). That missed our marks, but beat predicting no change between like cases. Against 24 measured levels of transition metals placed likewise, HSE06 was 0.18 eV off on average (13% of the gap). That passed our check. Against 9 measured levels in insulators, which are less surely assigned, HSE06 gave a value for 7, and was 0.54 eV off on average (8% of the insulator's calculated gap), mostly too low. That missed our marks, but beat predicting no change between like cases. Against 36 measured valence offsets at insulators, HSE06 was 0.73 eV off on average (36% of their size), mostly too low. That missed our marks, but beat predicting no change between like cases. HSE06's isotropic hyperfine couplings were a median of 22% from 9 measured ones. That missed our marks, but beat predicting no change between like cases. This stack's HSE06 barrier for holes from Si into amorphous Al₂O₃, as a mean over its interfaces, is 0.44 eV (14%) under the median of 4 laboratories' measurements, which span 0.8 eV. This stack's HSE06 barrier for electrons from the valence edge of Si into amorphous Al₂O₃, as a mean over its interfaces, is 0.74 eV (22%) under the median of 2 laboratories' measurements. A 4×4 k-mesh moved r²SCAN's formation energies of seven defects by up to 0.03 eV (about 1%) in a stack on Si that is 12 Å wide, and a Si vacancy's by 0.18 eV (about 5%) in one of 11 Å. The search for forms had one round unless the method says two, and it can miss a lower one, above all in a glass. After one round, a harder search put some charge over 0.1 eV lower in r²SCAN in 18 of 70 random defects, by 0.55 eV on average (19% of those formation energies) and up to 1.3. After two, a third round did so in 8 of 50 others, by 0.47 eV on average (23% of those formation energies) and up to 1.0. A state with fewer than two unpaired electrons had our DFT code's light search for lower electronic states, and its standard one lowered none of 180 such states. In 139 defects, VASP's r²SCAN levels on the same structures differed by 0.02 eV on average (0.8% of the first layer's HSE06 gap).", "notes": ["In HSE06's charge 0 the defect's rebonding has left Si5 short of a bond, about 5 Å away and 0.5 Å into the Si from interface 2, the lower (001) face of Si under Al₂O₃. In charge 0 an unpaired electron is centred there. A carrier on such an atom counts as staying at the defect, but the place given doesn't follow it there.", "The defect may have further levels in its own layer's wider gap, since a charge whose orbital lies in the bands of Si can't be kept on it here.", "At a level outside the gap of Si, one of the two charges would in time give its carrier to those bands. It stays at the defect here, since this thin cell's gap is wider or its own atoms hold it."], "conventions": "Edges, levels and orbitals count from each functional's own valence edge of Si, where that layer comes nearest to the defect. A formation energy has the Fermi level there, and exchanges atoms with H₂ molecules. Atoms keep their numbers in the clean stack. The near atoms' places count from the defect's centre, with z across the layers. Each is at its periodic image nearest that, so a bond may cross the cell's edge. An IAO charge is an atom's charge in our DFT code's intrinsic atomic orbitals. A distortion includes any shift of whole layers against each other, which so small a cell can exaggerate.", "band_edges_eV": {"HSE06": {"Si": {"valence": 0.0, "conduction": 1.13}, "amorphous Al₂O₃": {"valence": -3.42, "conduction": 2.01}}, "HISS": {"Si": {"valence": 0.0, "conduction": 1.41}, "amorphous Al₂O₃": {"valence": -3.88, "conduction": 2.63}}, "TASK": {"Si": {"valence": 0.0, "conduction": 1.0}, "amorphous Al₂O₃": {"valence": -3.11, "conduction": 3.01}}, "r²SCAN": {"Si": {"valence": 0.0, "conduction": 0.76}, "amorphous Al₂O₃": {"valence": -2.83, "conduction": 1.55}}, "G₀W₀ from HSE06, in the bulk crystal, on HSE06's scale, with no like correction to the defect's levels": {"known_error": "G₀W₀'s edges aren't shown to be better than the hybrids'.", "Si": {"valence": -0.55, "conduction": 0.86}}}, "lowest held charges as the Fermi level rises through the gap of Si": {"HSE06": ["+1", "−1"], "HISS": ["+1", "−1"], "TASK": ["−1"], "r²SCAN": ["+1", "−1"]}, "charge_transition_levels": [{"charges": "+1/0", "eV": {"HSE06": 0.94, "HISS": 1.11, "TASK": 0.74, "r²SCAN": 0.68}, "against Si": {"in the gap": ["HSE06", "HISS", "TASK", "r²SCAN"]}, "in_HSE06": {"both_charges_can_be_the_lowest": false, "mass_weighted_distortion_angstrom_root_u": 3.7, "note": "The two charges differ in their bonds, so the distortion and any relaxation energy include that rebonding, which may have a barrier.", "from the edges of Si, eV": {"over_valence": 0.94, "under_conduction": 0.18}, "from the edges of amorphous Al₂O₃, eV": {"over_valence": 4.37, "under_conduction": 1.07}, "at the fixed atoms of charge 0": {"vertical_level_eV": 0.1, "relaxation_energy_eV": 0.84}, "eV in a cell of twice the area": 0.95}}, {"charges": "+1/−1", "eV": {"HSE06": 0.25, "HISS": 0.43, "TASK": -0.07, "r²SCAN": 0.01}, "against Si": {"in the gap": ["HSE06", "HISS", "r²SCAN"], "under the valence edge": ["TASK"]}, "in_HSE06": {"both_charges_can_be_the_lowest": true, "mass_weighted_distortion_angstrom_root_u": 11.0, "note": "The two charges differ in their bonds, so the distortion and any relaxation energy include that rebonding, which may have a barrier.", "from the edges of Si, eV": {"over_valence": 0.25, "under_conduction": 0.87}, "from the edges of amorphous Al₂O₃, eV": {"over_valence": 3.68, "under_conduction": 1.76}, "eV in a cell of twice the area": 0.29}}, {"charges": "0/−1", "eV": {"HSE06": -0.44, "HISS": -0.25, "TASK": -0.88, "r²SCAN": -0.66}, "against Si": {"under the valence edge": ["HSE06", "HISS", "TASK", "r²SCAN"]}, "in_HSE06": {"both_charges_can_be_the_lowest": false, "mass_weighted_distortion_angstrom_root_u": 10.3, "note": "The two charges differ in their bonds, so the distortion and any relaxation energy include that rebonding, which may have a barrier.", "from the edges of Si, eV": {"over_valence": -0.44, "under_conduction": 1.56}, "from the edges of amorphous Al₂O₃, eV": {"over_valence": 2.99, "under_conduction": 2.45}, "eV in a cell of twice the area": -0.38}}], "U = E(q+1) + E(q−1) − 2E(q), in eV, by q": {"0": {"HSE06": -1.38, "HISS": -1.35, "TASK": -1.62, "r²SCAN": -1.34}}, "agreement_of_the_functionals": {"formation_energies_of_one_sign": "3 of 3"}, "run_times": ["r²SCAN relaxation in our DFT code, 31 runs (255 to 256 atoms): 63 to 865 s each on 16 vCPUs (AMD EPYC, AMD EPYC 9755, Intel Xeon, Intel Xeon 6975P-C, Intel Xeon Platinum 8488C).", "search of the defect's forms with the learned potential PET-MAD, 2 runs (256 atoms): 251 to 439 s each on 16 vCPUs (AMD EPYC).", "r²SCAN single point with a search for lower states in our DFT code, 8 runs (255 to 256 atoms): 123 to 399 s each on 16 vCPUs (AMD EPYC, Intel Xeon).", "r²SCAN rough single points on the proposed forms in our DFT code, 4 runs (256 atoms): 31 to 159 s each on 16 vCPUs (AMD EPYC, AMD EPYC 9755).", "relaxations with a learned potential, and not DFT, 6 runs (256 atoms): 7 to 15 s each on one shared H100.", "HSE06 relaxation in our DFT code, 4 runs (255 to 256 atoms): 289 to 916 s each on 16 vCPUs (AMD EPYC, Intel Xeon).", "HSE06 single point with a search for lower states in our DFT code, 2 runs (255 to 256 atoms): 433 to 717 s each on 32 vCPUs (AMD EPYC).", "HSE06 relaxation in our DFT code, 3 runs (256 to 511 atoms): 16 to 68 s each on one H100.", "HSE06 single point with a search for lower states in our DFT code, 3 runs (256 atoms): 33 to 37 s each on one H100.", "HISS single point with a search for lower states in our DFT code, 2 runs (256 atoms): 48 s each on one H100.", "HISS single point with a search for lower states in our DFT code, 2 runs (255 to 256 atoms): 512 to 799 s each on 32 vCPUs (AMD EPYC).", "TASK single point with a search for lower states in our DFT code, 4 runs (255 to 256 atoms): 87 to 211 s each on 16 vCPUs (AMD EPYC, Intel Xeon, Intel Xeon 6975P-C).", "HSE06 relaxation in our DFT code (510 atoms): 31 s on one H200.", "HSE06 relaxation in our DFT code (511 atoms): 591 s on 60 vCPUs (AMD EPYC)."]}